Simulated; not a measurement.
{"formula": "In3AlTe4", "space_group": "Pmn2_1", "property": "plasma frequency and Fermi velocity", "method": {"name": "r²SCAN+rVV10", "program": "The DFT code and BoltzTraP2 26.3.1", "known_error": "In our tests on 28 metals, its plasma frequencies missed the measured ones by 13% in the median and were mostly too high, most of all in the magnets Fe and FeSn, at 1.7 and 2.6 times the measured."}, "notes": ["BoltzTraP2 interpolated the bands from 195 irreducible k-points. The sums over the Fermi surface are at 300 K, without spin–orbit coupling. The plasma frequency is Drude's, unscreened. All electrons are taken to have one mean free path λ, which isn't calculated. Correlations that make electrons heavier are left out."], "structure": {"cell": {"a": 11.53, "b": 6.753, "c": 6.721}, "sites": [["In", "2a", 0, 0.2475, 0], ["In", "4b", 0.2498, 0.2788, 0.4694], ["Al", "2a", 0, 0.8214, 0.4313], ["Te", "2a", 0, 0.2017, 0.5179], ["Te", "2a", 0, 0.7712, 0.0416], ["Te", "4b", 0.2153, 0.7179, 0.5252]], "relaxed_in": "r²SCAN+rVV10", "starting_structure": "a calculated one from the Alexandria database"}, "values": {"plasma_frequency_eV": 2.34, "rms_fermi_velocity_1e5_m_per_s": 5.19, "resistivity_times_mean_free_path_1e-16_ohm_m2": 53.2, "lowest_plasma_frequency_eV": 1.59, "highest_plasma_frequency_eV": 3.36, "resistivity_times_mean_free_path_along_best_axis_1e-16_ohm_m2": 34.8, "resistivity_times_mean_free_path_along_worst_axis_1e-16_ohm_m2": 73.2}, "ground_state": {"method": "r²SCAN+rVV10", "program": "dft", "energy_above_hull_meV_per_atom": 111, "magnetic_order": "none"}, "notes_on_the_results": {"notes": ["The plasma frequency is 3.36 eV along a, 1.63 along b and 1.59 along c, with a root mean square of 2.34. On their own k-mesh, these sums have 0.26 states per eV and atom at the Fermi level.", "The resistivity times λ is 34.8 × 10⁻¹⁶ Ω m² along a, 71.3 along b and 73.2 along c, with a harmonic mean of 53.2."]}, "run_times": {"this_property": ["r²SCAN+rVV10 single point with band energies, 5 runs (16 atoms, 90 k-points): from 18 s (bands at 36 k-points) to 88 s (bands at 320 k-points) on 16 vCPUs (AMD EPYC), summing to 4.0 min.", "BoltzTraP2, band interpolation and Boltzmann transport, 3 runs (16 atoms, 6 bands): from 2 s (36 irreducible k-points) to 2 s (195 irreducible k-points) on 4 vCPUs (AMD EPYC), summing to 6 s.", "Together these used 65 vCPU-minutes."]}}